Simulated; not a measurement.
{"formula": "C12H18Cl4N4Zn", "space_group": "P-1", "property": "electric field gradients and quadrupole couplings", "method": {"name": "r²SCAN+rVV10", "program": "dft", "known_error": "In our tests on 74 crystals, 83 quadrupole couplings of various elements lay typically 10% from the measured ones, and within 25% four times in five, though small ones can be far off."}, "notes": ["The gradients are for atoms at rest. Vzz is the tensor's principal value of largest size. A coupling is the size of eQVzz/h, for the isotope's tabulated quadrupole moment Q (Stone, IAEA, INDC(NDS)-0833, 2021). A site's number counts its element's sites in the structure's order.", "Our tests had no ²H, and no ¹⁴N in a molecule. Where water or a CH₃, NH₃ or NH₄ group turns, a measured coupling is an average, and can be far smaller.", "The remaining notes are on the crystal's structure and ground state.", "In a crystal of molecules, the gap in r²SCAN+rVV10 was typically 35 to 45% narrower than by G₀W₀ in our tests."], "caution": "Some of these results are doubtful; see the notes after them.", "values": {"sites": {"N1": {"Vzz_1e21_V_per_m2": -4.65, "asymmetry": 0.48, "isotope": "14N", "quadrupole_coupling_size_MHz": 2.3, "highest_NQR_line_MHz": 2.0}, "N2": {"Vzz_1e21_V_per_m2": -7.69, "asymmetry": 0.35, "isotope": "14N", "quadrupole_coupling_size_MHz": 3.8, "highest_NQR_line_MHz": 3.19}, "N3": {"Vzz_1e21_V_per_m2": -8.18, "asymmetry": 0.32, "isotope": "14N", "quadrupole_coupling_size_MHz": 4.04, "highest_NQR_line_MHz": 3.35}, "N4": {"Vzz_1e21_V_per_m2": -4.47, "asymmetry": 0.63, "isotope": "14N", "quadrupole_coupling_size_MHz": 2.21, "highest_NQR_line_MHz": 2.0}, "H1": {"Vzz_1e21_V_per_m2": 2.77, "asymmetry": 0.03, "isotope": "2H", "quadrupole_coupling_size_MHz": 0.192, "highest_NQR_line_MHz": 0.145}, "H2": {"Vzz_1e21_V_per_m2": 2.76, "asymmetry": 0.02, "isotope": "2H", "quadrupole_coupling_size_MHz": 0.191, "highest_NQR_line_MHz": 0.144}, "H3": {"Vzz_1e21_V_per_m2": 3.45, "asymmetry": 0.17, "isotope": "2H", "quadrupole_coupling_size_MHz": 0.238, "highest_NQR_line_MHz": 0.189}, "H4": {"Vzz_1e21_V_per_m2": 2.82, "asymmetry": 0.07, "isotope": "2H", "quadrupole_coupling_size_MHz": 0.195, "highest_NQR_line_MHz": 0.15}, "H5": {"Vzz_1e21_V_per_m2": 2.91, "asymmetry": 0.19, "isotope": "2H", "quadrupole_coupling_size_MHz": 0.201, "highest_NQR_line_MHz": 0.16}, "H6": {"Vzz_1e21_V_per_m2": 2.95, "asymmetry": 0.08, "isotope": "2H", "quadrupole_coupling_size_MHz": 0.204, "highest_NQR_line_MHz": 0.157}, "H7": {"Vzz_1e21_V_per_m2": 2.93, "asymmetry": 0.09, "isotope": "2H", "quadrupole_coupling_size_MHz": 0.202, "highest_NQR_line_MHz": 0.156}, "H8": {"Vzz_1e21_V_per_m2": 2.83, "asymmetry": 0.07, "isotope": "2H", "quadrupole_coupling_size_MHz": 0.196, "highest_NQR_line_MHz": 0.15}, "H9": {"Vzz_1e21_V_per_m2": 3.28, "asymmetry": 0.18, "isotope": "2H", "quadrupole_coupling_size_MHz": 0.227, "highest_NQR_line_MHz": 0.18}, "H10": {"Vzz_1e21_V_per_m2": 3.34, "asymmetry": 0.19, "isotope": "2H", "quadrupole_coupling_size_MHz": 0.231, "highest_NQR_line_MHz": 0.184}, "H11": {"Vzz_1e21_V_per_m2": 2.71, "asymmetry": 0.04, "isotope": "2H", "quadrupole_coupling_size_MHz": 0.187, "highest_NQR_line_MHz": 0.142}, "H12": {"Vzz_1e21_V_per_m2": 2.82, "asymmetry": 0.05, "isotope": "2H", "quadrupole_coupling_size_MHz": 0.195, "highest_NQR_line_MHz": 0.148}, "H13": {"Vzz_1e21_V_per_m2": 3.57, "asymmetry": 0.19, "isotope": "2H", "quadrupole_coupling_size_MHz": 0.246, "highest_NQR_line_MHz": 0.197}, "H14": {"Vzz_1e21_V_per_m2": 2.72, "asymmetry": 0.2, "isotope": "2H", "quadrupole_coupling_size_MHz": 0.188, "highest_NQR_line_MHz": 0.15}, "H15": {"Vzz_1e21_V_per_m2": 2.77, "asymmetry": 0.03, "isotope": "2H", "quadrupole_coupling_size_MHz": 0.191, "highest_NQR_line_MHz": 0.145}, "H16": {"Vzz_1e21_V_per_m2": 2.75, "asymmetry": 0.05, "isotope": "2H", "quadrupole_coupling_size_MHz": 0.19, "highest_NQR_line_MHz": 0.145}, "H17": {"Vzz_1e21_V_per_m2": 2.78, "asymmetry": 0.04, "isotope": "2H", "quadrupole_coupling_size_MHz": 0.192, "highest_NQR_line_MHz": 0.146}, "H18": {"Vzz_1e21_V_per_m2": 2.83, "asymmetry": 0.04, "isotope": "2H", "quadrupole_coupling_size_MHz": 0.196, "highest_NQR_line_MHz": 0.149}, "Zn": {"Vzz_1e21_V_per_m2": -1.1, "asymmetry": 0.72, "isotope": "67Zn", "quadrupole_coupling_size_MHz": 3.23, "highest_NQR_line_MHz": 0.895}, "C1": {"Vzz_1e21_V_per_m2": 4.18, "asymmetry": 0.06}, "C2": {"Vzz_1e21_V_per_m2": -2.84, "asymmetry": 0.7}, "C3": {"Vzz_1e21_V_per_m2": 1.78, "asymmetry": 0.78}, "C4": {"Vzz_1e21_V_per_m2": 4.6, "asymmetry": 0.12}, "C5": {"Vzz_1e21_V_per_m2": 1.77, "asymmetry": 0.09}, "C6": {"Vzz_1e21_V_per_m2": 1.78, "asymmetry": 0.84}, "C7": {"Vzz_1e21_V_per_m2": 1.91, "asymmetry": 0.1}, "C8": {"Vzz_1e21_V_per_m2": -3.53, "asymmetry": 0.6}, "C9": {"Vzz_1e21_V_per_m2": -2.83, "asymmetry": 0.73}, "C10": {"Vzz_1e21_V_per_m2": -3.5, "asymmetry": 0.58}, "C11": {"Vzz_1e21_V_per_m2": 1.21, "asymmetry": 0.41}, "C12": {"Vzz_1e21_V_per_m2": 1.22, "asymmetry": 0.23}, "Cl1": {"Vzz_1e21_V_per_m2": 9.76, "asymmetry": 0.16, "Vzz_axis": "towards a neighbouring Zn", "isotope": "35Cl", "quadrupole_coupling_size_MHz": 19.3, "highest_NQR_line_MHz": 9.68}, "Cl2": {"Vzz_1e21_V_per_m2": 8.47, "asymmetry": 0.39, "Vzz_axis": "towards a neighbouring Zn", "isotope": "35Cl", "quadrupole_coupling_size_MHz": 16.7, "highest_NQR_line_MHz": 8.57}, "Cl3": {"Vzz_1e21_V_per_m2": 9.49, "asymmetry": 0.17, "Vzz_axis": "towards a neighbouring Zn", "isotope": "35Cl", "quadrupole_coupling_size_MHz": 18.8, "highest_NQR_line_MHz": 9.42}, "Cl4": {"Vzz_1e21_V_per_m2": 8.5, "asymmetry": 0.34, "Vzz_axis": "towards a neighbouring Zn", "isotope": "35Cl", "quadrupole_coupling_size_MHz": 16.8, "highest_NQR_line_MHz": 8.56}}}, "structure": {"cell": {"a": 7.335, "b": 7.912, "c": 15.226, "alpha": 79.97, "beta": 80.13, "gamma": 89.25}, "sites": [["N", "2i", 0.1155, 0.3006, 0.003], ["N", "2i", 0.166, 0.7429, 0.9002], ["N", "2i", 0.3199, 0.6587, 0.354], ["N", "2i", 0.3186, 0.4142, 0.4628], ["H", "2i", 0.0544, 0.9136, 0.1729], ["H", "2i", 0.0549, 0.6304, 0.648], ["H", "2i", 0.1112, 0.6966, 0.8522], ["H", "2i", 0.1337, 0.7933, 0.492], ["H", "2i", 0.1613, 0.3526, 0.0527], ["H", "2i", 0.1402, 0.3234, 0.6825], ["H", "2i", 0.2755, 0.1927, 0.8028], ["H", "2i", 0.2654, 0.8876, 0.0314], ["H", "2i", 0.2918, 0.8031, 0.8824], ["H", "2i", 0.2696, 0.7774, 0.3356], ["H", "2i", 0.277, 0.0702, 0.5134], ["H", "2i", 0.2953, 0.0723, 0.6277], ["H", "2i", 0.3719, 0.5899, 0.3056], ["H", "2i", 0.394, 0.3575, 0.4123], ["H", "2i", 0.4252, 0.4989, 0.8964], ["H", "2i", 0.4737, 0.3334, 0.9836], ["H", "2i", 0.4878, 0.1337, 0.5402], ["H", "2i", 0.5228, 0.3056, 0.8691], ["Zn", "2i", 0.313, 0.2049, 0.242], ["C", "2i", 0.0054, 0.8523, 0.1226], ["C", "2i", 0.0615, 0.7604, 0.9789], ["C", "2i", 0.1248, 0.8381, 0.0444], ["C", "2i", 0.1294, 0.5687, 0.5948], ["C", "2i", 0.178, 0.2085, 0.8626], ["C", "2i", 0.1734, 0.661, 0.5087], ["C", "2i", 0.1782, 0.396, 0.6149], ["C", "2i", 0.2375, 0.2863, 0.9266], ["C", "2i", 0.2703, 0.5801, 0.4399], ["C", "2i", 0.2749, 0.3192, 0.5475], ["C", "2i", 0.3372, 0.1386, 0.5584], ["C", "2i", 0.4257, 0.3599, 0.9186], ["Cl", "2i", 0.1173, 0.0389, 0.3521], ["Cl", "2i", 0.1561, 0.4379, 0.1853], ["Cl", "2i", 0.4311, 0.0585, 0.1315], ["Cl", "2i", 0.4406, 0.6971, 0.7075]], "relaxed_in": "r²SCAN+rVV10", "starting_structure": "a measured one from the Crystallography Open Database"}, "ground_state": {"method": "r²SCAN+rVV10", "program": "dft", "energy_above_hull_meV_per_atom": 135, "magnetic_order": "none"}, "notes_on_the_results": {"notes": ["By Löwdin's projections, Cl1's p orbital along the axis of Vzz holds 1.81 electrons, and the two across it 1.95 each on average; Cl3's p orbital along the axis of Vzz holds 1.82 electrons, and the two across it 1.94 each on average; Cl4's p orbital along the axis of Vzz holds 1.83 electrons, and the two across it 1.93 each on average. These counts move charge from anions to cations, so they compare only between sites with like neighbours, and to about 0.03 electron. In our tests an imbalance of under 0.2 electron followed the gradient poorly.", "Where the asymmetry is near 1, Vzz's sign and axis say little.", "The remaining notes are on the crystal's structure and ground state.", "Its volume ends 7% smaller than in the measured structure from which it began. The calculation leaves out thermal and zero-point expansion."]}, "run_times": {"this_property": ["r²SCAN+rVV10 single point with electric field gradients (78 atoms, 50 k-points): 77 s on 16 vCPUs (Intel Xeon).", "r²SCAN+rVV10 single point (78 atoms, 50 k-points): 38 s on 16 vCPUs (AMD EPYC).", "Together these used 31 vCPU-minutes."]}}